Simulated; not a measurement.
{"formula": "Rb2Hg3Te2", "space_group": "C2/m", "property": "spin–orbit splittings at the band edges", "method": {"name": "r²SCAN with spin–orbit coupling", "program": "dft", "known_error": "In our tests on 11 semiconductors with no atom heavier than tellurium, r²SCAN's split-off energies were typically 5% under the measured ones (in Carrier and Wei, arXiv:cond-mat/0403409), while its gaps are usually too narrow, and its spin splittings have had only one test against measurement (Sakano et al., arXiv:1205.3005)."}, "notes": ["The bands, and so the gap, were made self-consistent with spin–orbit coupling, with no atom moved.", "The crystal has an inversion, which with time reversal keeps every level twofold, so no band's spins are split.", "Coordinates of k are in the reciprocal axes of the conventional cell.", "The remaining notes are on the crystal's structure and ground state.", "The ground state's two gaps alone don't show whether spin–orbit coupling has inverted the bands.", "With spin–orbit coupling a gap in r²SCAN+rVV10 is usually too narrow, unless the bands are inverted, so it needn't be nearer the real one than the gap without."], "caution": "Some of these results are doubtful; see the notes after them.", "structure": {"cell": {"a": 12.041, "b": 5.208, "c": 7.568, "beta": 99.75}, "sites": [["Rb", "4i", 0.3706, 0, 0.2189], ["Hg", "2a", 0, 0, 0], ["Hg", "4i", 0.104, 0, 0.4482], ["Te", "4i", 0.325, 0, 0.7147]], "relaxed_in": "r²SCAN+rVV10", "starting_structure": "a calculated one from the Alexandria database"}, "values": {"r²SCAN_gap_without_the_coupling_eV": 0.46, "r²SCAN_gap_with_the_coupling_eV": 0.29, "valence_top_at": "zone-boundary point k = (1, 0, 0)", "conduction_bottom_at": "zone-boundary point k = (1, 0, 0)", "valence_spin_splitting_meV": 0, "valence_spin_splitting_coefficient_α_eV_Å": 0, "conduction_spin_splitting_meV": 0, "conduction_spin_splitting_coefficient_α_eV_Å": 0}, "ground_state": {"method": "r²SCAN+rVV10", "program": "dft", "energy_above_hull_meV_per_atom": 50, "magnetic_order": "none"}, "notes_on_the_results": {"notes": ["In so narrow a gap the coupling may have inverted the bands, which this calculation doesn't check.", "Without the coupling, the valence edge at the zone-boundary point k = (1, 0, 0) has three levels within 722 meV. With it, the second pair of levels there lies 302 meV lower than the first, and the third 1.06 eV lower. The closest fit to one threefold level has a split-off energy of 688 meV. That doesn't count as a value, since levels so far apart may be unrelated, and fit by chance.", "Without the coupling, the conduction edge isn't a threefold level that lies clear of the other bands, so it gets no split-off energy.", "The remaining notes are on the crystal's structure and ground state.", "In r²SCAN+rVV10, a gap as narrow as this crystal's is often half the real one, or less."]}, "run_times": {"this_property": ["r²SCAN single point, 2 runs (7 atoms): 12 s (45 k-points) and 15 s (192 k-points) on 4 vCPUs (Intel Xeon).", "r²SCAN single point with band energies (7 atoms, 100 k-points, bands at 154 k-points): 22 s on 16 vCPUs (AMD EPYC).", "r²SCAN single point with band energies (7 atoms, 100 k-points, bands at 5 k-points): 13 s on 4 vCPUs (Intel Xeon).", "r²SCAN+SOC single point with band energies (7 atoms, 72 k-points, with a search for the band edges over many further k-points): 31 s on 16 vCPUs (Intel Xeon).", "Together these used 17 vCPU-minutes."]}}